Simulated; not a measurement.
{"formula": "YbBi2", "space_group": "Cmcm", "property": "relaxed structure and formation energy", "method": {"name": "r²SCAN+rVV10", "program": "dft", "known_error": "On compounds with a large volume per atom in our tests, it missed measured formation enthalpies by 0.06 eV per atom and volumes by 1.7% on average."}, "notes": ["A learned potential took the relaxation's first steps, and DFT finished it. No distortion of lower symmetry was looked for, except any that an order of spins or orbitals brings, so the crystal may be unstable against one.", "The hull is built from a list of measured and predicted phases of these elements, in the same method. Most of those were relaxed by a learned potential and then loosely by DFT, which in a few left the potential's cell as it was.", "Without spin–orbit coupling, which lowers free atoms of Tl, Pb, Bi and Po, the cohesive energy is too high.", "The states at the Fermi level are averaged over about 0.1 eV.", "A label such as Bi1 counts that element's sites, in the structure's order.", "The formation energy is relative to fcc Yb and rhombohedral Bi.", "r²SCAN binds trivalent Yb too weakly, by about 0.6 eV for each Yb atom beyond its usual error, and divalent YbCl₂ by 0.4, in our tests against measurement. It also puts Yb's filled 4f levels too high, which narrows the gap of a compound of divalent Yb or closes it."], "caution": "Some of these results are doubtful; see the notes after them.", "structure": {"cell": {"a": 4.577, "b": 16.763, "c": 4.573}, "sites": [["Yb", "4c", 0, 0.0996, 0.25], ["Bi", "4c", 0, 0.4333, 0.25], ["Bi", "4c", 0, 0.7447, 0.25]], "relaxed_in": "r²SCAN+rVV10", "before_relaxation": {"source": "a calculated one from the Materials Project", "space_group": "Cmcm", "cell": {"a": 4.749, "b": 17.075, "c": 4.596}, "sites": [["Yb", "4c", 0, 0.0982, 0.25], ["Bi", "4c", 0, 0.4344, 0.25], ["Bi", "4c", 0, 0.741, 0.25]]}}, "values": {"formation_energy_eV_per_atom": -0.653, "energy_above_hull_meV_per_atom": 0, "cohesive_energy_eV_per_atom": 3.1, "band_gap_eV": 0.0, "states_at_fermi_level_per_eV_per_atom": 0.53, "unenhanced_sommerfeld_coefficient_mJ_per_K2_per_mol_of_atoms": 1.26, "density_g_per_cm3": 11.19, "volume_Å3_per_atom": 29.24, "magnetic_order": "none", "formation_energy_with_spin_orbit_eV_per_atom": -0.63, "band_gap_with_spin_orbit_eV": 0.0, "states_at_fermi_level_with_spin_orbit_per_eV_per_atom": 0.75, "dimensions_of_bonding": 3, "is_polar": false, "nearest_neighbours_Å": {"Bi–Bi": 3.2, "Yb–Bi": 3.28}, "neighbours": {"Yb": "10 Bi at 3.28 to 3.61 Å", "Bi1": "2 Bi at 3.20 Å and 6 Yb (4 at 3.28 and 2 at 3.61 Å)", "Bi2": "4 Bi at 3.24 Å and 4 Yb (2 at 3.34 and 2 at 3.47 Å)"}, "lowest_mixture_of_other_formulas": [{"formula": "Yb4Bi3", "space_group": "I-43d", "share_of_atoms": 0.583, "formation_energy_eV_per_atom": -1.065, "structure_is_from": "the Materials Project"}, {"formula": "Bi", "share_of_atoms": 0.417}], "energy_above_that_mixture_meV_per_atom": -31}, "notes_on_the_results": {"notes": ["The values with spin–orbit coupling rest on a further run, with no atom moved. All the others leave it out. In our tests on four compounds of Pb, formation energies lay 0.12 eV per atom below measured enthalpies on average without the coupling, and 0.03 below with it. The coupling's change in the states at the Fermi level is only rough, above all near a band's edge, since its tetrahedra aren't corrected for the bands' curvature.", "Another structure of this formula, one built by analogy with a form of EuBi₂, in space group I4_1/amd, lies 14 meV per atom above the crystal.", "The relaxed crystal is itself among the listed phases, one from the Materials Project, and the Materials Project or the COD lists a sample in its space group.", "No lower state came from starting with parallel or opposed spins.", "Spin–orbit coupling's change in the states at the Fermi level is so large that it may come from a sharp peak in the density of states, and is then unreliable."]}, "run_times": {"relaxation_and_ground_state": ["r²SCAN+rVV10 single point, 9 runs (6 atoms): from 18 s (288 k-points, light settings) to 3.6 min (224 k-points, spin-polarised, light settings) on 4 vCPUs (AMD EPYC), summing to 11 min.", "r²SCAN+rVV10 single point, 4 runs (12 atoms, spin-polarised, light settings): from 37 s (120 k-points) to 58 s (144 k-points) on 16 vCPUs (AMD EPYC), summing to 3.1 min.", "r²SCAN+rVV10 relaxation, 2 runs (6 atoms): 43 s (512 k-points, 5 steps) and 58 s (224 k-points, 8 steps) on 16 vCPUs (AMD EPYC).", "r²SCAN+rVV10 single point with band energies (6 atoms, 280 k-points, bands at 220 k-points): 15 s on 16 vCPUs (AMD EPYC).", "r²SCAN+rVV10 single point with density of states (6 atoms, 100 k-points, 800-point k-mesh for the density of states): 21 s on 4 vCPUs (AMD EPYC).", "r²SCAN+rVV10+SOC single point with density of states (6 atoms, 100 k-points, 800-point k-mesh for the density of states): 74 s on 16 vCPUs (AMD EPYC).", "Together these used 2.4 vCPU-hours."]}}